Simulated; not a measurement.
{"title": "The residual resistivity of Rh (fcc) with Ta on sites of Rh, 5.8 for each 100 of all its sites", "composition, at.%": {"Rh": 94.2, "Ta": 5.8}, "the perfect crystal": "Rh (fcc), Fm-3m (225)", "series": ["The residual resistivity of Rh (fcc) with Ta on sites of Rh", "The residual resistivity of Rh (fcc) with defects, about 6 for each 100 of all the crystal's sites", "The residual resistivity of metals with Ta on sites of the host, about 6 for each 100 of all the crystal's sites"], "method": "The Kubo–Greenwood formula, summed by our own script on the levels and velocities of plane-wave PAW DFT in VASP 6.6.1, in r²SCAN, PBEsol and LDA, all on structures that PBEsol relaxed at 400 eV on 2×2×2 k-points. Each method has one self-consistent run on each cell, on 8 other inequivalent k-points, at 400 eV, with a Gaussian smearing of 0.1 eV and the PBE PAW datasets Rh and Ta. The runs have no spin, and no moments were tried. A periodic cell conducts perfectly by itself, so each one's conductivity, as a mean over directions, was summed with an added scattering rate η of 0.1 to 0.5 eV (a Lorentzian's half width), and fitted to 1/(ρ + aη) + cη. The result is the cells' mean ρ, and the extrapolation is our own. The atoms are at rest, so it leaves out phonons, as well as grain boundaries, surfaces, spin–orbit coupling and localisation beyond the cell.", "structures found by": "Three supercells of different shapes each had 208 Rh sites. In each, 12 random Rh atoms were replaced by Ta. Each cell was shaken and relaxed on the learned potential PET-MAD, and PBEsol then relaxed its atoms and its cell. The disorder is frozen in, and wasn't annealed. We didn't calculate whether the crystal would hold so much, or would hold it in this form, so a real film may instead have other defects, clusters or a second phase.", "our tests": "We compared about 680 of our results with about 3 defects for each 100 sites, in PBEsol, with the dilute limit by another method and program, which they needn't match exactly. In hosts with ample carriers, about 530 defects with no spin gave a median of 0.99 times that limit, with four fifths between 0.78 and 1.22 times, and all between 0.3 and 2.5. Another 70 weak scatterers, whose limit is under 5 µΩ·cm, gave 0.8 to 2.3 times, and 34 that were run with spin 0.2 to 1.9. In semimetals and other hosts with few carriers, 46 gave 0.1 to 3.3 times. That leaves out the cases that we call unresolved and ten whose guests lay in another place, and no larger amount was compared. The functionals share these errors, so their spread is no bound on them.", "lab check": "This method narrowly passed its lab check on crystals. r²SCAN (or PBEsol, for three with moments) was off by a factor of 1.32 on average, where our limit for passing is 1.35, against the measured residual resistivities of 21 crystals with 2 to 26% of vacancies or solutes. It gave 0.6 to 1.3 times the measured value, but 3.5 times for one nitride whose perfect crystal is unstable. It put in the right order all ten pairs that differ only in amount, and whose measured values differ by over 20%. None had interstitials or exchanged atoms, and none was of NiAl, TiN, Ru, Mo, Rh or Ir.", "results": {"r²SCAN": {"the residual resistivity, in µΩ·cm": 15.9, "the same from each cell alone, µΩ·cm": [15.4, 16.0, 16.1], "the same from η of 0.2 to 0.6 eV, µΩ·cm": 16.5, "the same for the perfect crystal, which should give zero, µΩ·cm": 0.3, "states at the Fermi level, per eV and atom": 1.1, "the perfect crystal's states there": 1.1}, "PBEsol": {"the residual resistivity, in µΩ·cm": 15.6, "the same from each cell alone, µΩ·cm": [15.5, 15.3, 16.1], "the same from η of 0.2 to 0.6 eV, µΩ·cm": 16.3, "the same for the perfect crystal, which should give zero, µΩ·cm": 0.3, "states at the Fermi level, per eV and atom": 1.2, "the perfect crystal's states there": 1.2}, "LDA": {"the residual resistivity, in µΩ·cm": 15.5, "the same from each cell alone, µΩ·cm": [15.3, 15.1, 16.0], "the same from η of 0.2 to 0.6 eV, µΩ·cm": 16.1, "the same for the perfect crystal, which should give zero, µΩ·cm": 0.3, "states at the Fermi level, per eV and atom": 1.2, "the perfect crystal's states there": 1.2}}, "the methods' range, as % of their mean": 3, "the resistivity over the number of defects for each 100 of all the sites, µΩ·cm": {"r²SCAN": 2.8, "PBEsol": 2.7, "LDA": 2.7}, "each element's rough share of the states at the Fermi level within the atoms' spheres, in r²SCAN, %": {"Rh": 98, "Ta": 2}, "the relaxed cells, in PBEsol": {"density, g/cm³": 13.1, "the perfect crystal's density, g/cm³": 12.7, "swelling over the perfect crystal with as many sites, % by volume (unsure by 0.5 points or more)": 1.5, "the largest principal strain of any cell against the perfect crystal, at equal volumes, % (unsure by up to 2 points)": 0.1, "rms move of the atoms from their sites, Å": 0.04, "shortest and typical distance from an atom of the first element to the nearest of the second, Å": {"Ta–Ta": [2.92, 3.46], "Ta–Rh": [2.55, 2.63], "Rh–Rh": [2.61, 2.65]}}, "the first cell": {"vectors, Å": [[3.8, -9.481, 9.496], [3.787, -7.584, -11.39], [13.284, 5.69, 0.009]], "atoms, Å": [["Rh", 17.07, -3.8, -9.48], ["Rh", 17.07, -5.69, -7.59], ["Rh", 17.1, -7.55, -5.7], ["Rh", 15.21, -11.39, -3.81], ["Rh", 17.08, -9.47, -3.79], ["Rh", 18.99, -7.59, -3.81], ["Rh", 15.19, -13.28, -1.89], ["Rh", 18.97, -9.47, -1.89], ["Rh", 11.39, -5.69, -9.47], ["Rh", 13.27, -3.8, -9.48], ["Rh", 15.18, -1.91, -9.48], ["Rh", 9.47, -9.47, -7.64], ["Rh", 11.4, -7.62, -7.59], ["Rh", 13.3, -5.74, -7.57], ["Rh", 15.15, -3.82, -7.62], ["Rh", 9.48, -11.37, -5.68], ["Rh", 11.39, -9.52, -5.69], ["Rh", 13.28, -7.6, -5.69], ["Rh", 15.18, -5.69, -5.67], ["Rh", 17.08, -3.8, -5.69], ["Rh", 9.5, -13.3, -3.8], ["Rh", 11.39, -11.37, -3.78], ["Rh", 13.28, -9.46, -3.79], ["Rh", 15.16, -7.6, -3.78], ["Rh", 17.08, -5.69, -3.78], ["Rh", 9.47, -15.17, -1.9], ["Rh", 11.38, -13.29, -1.89], ["Rh", 13.29, -11.38, -1.89], ["Rh", 15.17, -9.47, -1.9], ["Rh", 17.08, -7.59, -1.89], ["Rh", 15.18, -11.37, 0.0], ["Rh", 17.1, -9.47, 0.03], ["Rh", 18.98, -7.6, 0.04], ["Rh", 5.64, -7.59, -9.51], ["Rh", 7.58, -5.69, -9.5], ["Rh", 9.42, -3.72, -9.44], ["Rh", 5.68, -9.46, -7.58], ["Rh", 7.56, -7.56, -7.6], ["Rh", 9.5, -5.69, -7.61], ["Rh", 11.39, -3.8, -7.59], ["Rh", 13.28, -1.9, -7.59], ["Rh", 15.18, 0.0, -7.57], ["Rh", 5.68, -11.39, -5.71], ["Rh", 7.59, -9.49, -5.71], ["Rh", 11.39, -5.69, -5.7], ["Rh", 13.31, -3.79, -5.69], ["Rh", 15.17, -1.89, -5.69], ["Rh", 7.54, -11.37, -3.81], ["Rh", 9.47, -9.48, -3.81], ["Rh", 11.36, -7.55, -3.83], ["Rh", 13.28, -5.68, -3.79], ["Rh", 15.19, -3.8, -3.82], ["Rh", 7.58, -13.26, -1.92], ["Rh", 9.44, -11.39, -1.88], ["Rh", 11.38, -9.45, -1.91], ["Rh", 13.29, -7.53, -1.86], ["Rh", 15.19, -5.67, -1.89], ["Rh", 17.07, -3.79, -1.88], ["Rh", 7.56, -15.19, 0.01], ["Rh", 9.48, -13.27, 0.0], ["Rh", 13.28, -9.48, -0.01], ["Rh", 17.09, -5.69, 0.01], ["Rh", 15.2, -9.45, 1.91], ["Rh", 17.12, -7.54, 1.94], ["Rh", 3.78, -7.62, -7.57], ["Rh", 5.67, -5.68, -7.63], ["Rh", 5.68, -7.6, -5.69], ["Rh", 7.56, -5.73, -5.67], ["Rh", 9.49, -3.81, -5.7], ["Rh", 11.42, -1.92, -5.67], ["Rh", 13.29, 0.01, -5.68], ["Rh", 7.58, -7.6, -3.75], ["Rh", 9.49, -5.68, -3.77], ["Rh", 11.39, -3.82, -3.77], ["Rh", 13.31, -1.9, -3.76], ["Rh", 5.7, -11.38, -1.89], ["Rh", 7.59, -9.48, -1.9], ["Rh", 9.49, -7.58, -1.9], ["Rh", 11.4, -5.71, -1.89], ["Rh", 13.28, -3.8, -1.88], ["Rh", 15.17, -1.91, -1.88], ["Rh", 7.59, -11.37, 0.01], ["Rh", 9.5, -9.46, 0.03], ["Rh", 11.39, -7.58, 0.02], ["Rh", 13.28, -5.69, 0.03], ["Rh", 15.16, -3.81, 0.05], ["Rh", 7.59, -13.28, 1.9], ["Rh", 9.51, -11.39, 1.9], ["Rh", 11.4, -9.51, 1.9], ["Rh", 13.28, -7.58, 1.91], ["Rh", 15.19, -5.69, 1.92], ["Rh", 17.08, -3.79, 1.91], ["Rh", 13.28, -9.46, 3.82], ["Rh", 15.19, -7.57, 3.81], ["Rh", 17.08, -5.68, 3.81], ["Rh", 3.79, -5.69, -5.68], ["Rh", 5.65, -3.76, -5.68], ["Rh", 7.6, -1.91, -5.72], ["Rh", 3.79, -7.59, -3.8], ["Rh", 5.7, -5.69, -3.81], ["Rh", 7.58, -3.78, -3.8], ["Rh", 9.49, -1.9, -3.8], ["Rh", 11.38, 0.0, -3.81], ["Rh", 13.28, 1.9, -3.79], ["Rh", 5.66, -7.58, -1.87], ["Rh", 7.57, -5.68, -1.9], ["Rh", 9.48, -3.77, -1.88], ["Rh", 11.39, -1.89, -1.9], ["Rh", 13.27, 0.0, -1.89], ["Rh", 5.72, -9.48, 0.0], ["Rh", 7.56, -7.57, -0.03], ["Rh", 9.49, -5.69, 0.0], ["Rh", 11.37, -3.8, -0.01], ["Rh", 13.27, -1.9, 0.01], ["Rh", 5.71, -11.35, 1.88], ["Rh", 7.58, -9.45, 1.91], ["Rh", 9.48, -7.58, 1.9], ["Rh", 11.38, -5.69, 1.91], ["Rh", 13.3, -3.8, 1.9], ["Rh", 15.18, -1.9, 1.9], ["Rh", 7.57, -11.36, 3.8], ["Rh", 9.5, -9.48, 3.8], ["Rh", 11.38, -7.57, 3.81], ["Rh", 13.29, -5.69, 3.81], ["Rh", 15.18, -3.79, 3.85], ["Rh", 13.32, -7.6, 5.71], ["Rh", 15.17, -5.66, 5.71], ["Rh", 17.1, -3.79, 5.69], ["Rh", 1.92, -3.79, -5.66], ["Rh", 3.77, -3.79, -3.76], ["Rh", 5.69, -1.87, -3.77], ["Rh", 7.59, 0.02, -3.77], ["Rh", 3.77, -5.71, -1.89], ["Rh", 5.69, -3.79, -1.9], ["Rh", 9.5, 0.01, -1.9], ["Rh", 11.42, 1.93, -1.89], ["Rh", 13.28, 3.8, -1.9], ["Rh", 3.8, -7.6, 0.01], ["Rh", 5.7, -5.67, 0.03], ["Rh", 7.59, -3.79, 0.01], ["Rh", 9.5, -1.89, 0.01], ["Rh", 11.38, 0.0, 0.03], ["Rh", 13.3, 1.88, 0.01], ["Rh", 5.69, -7.59, 1.91], ["Rh", 7.59, -5.72, 1.93], ["Rh", 9.49, -3.79, 1.91], ["Rh", 11.4, -1.9, 1.93], ["Rh", 13.28, 0.0, 1.91], ["Rh", 5.69, -9.48, 3.79], ["Rh", 7.6, -7.58, 3.81], ["Rh", 9.48, -5.65, 3.81], ["Rh", 11.39, -3.79, 3.8], ["Rh", 13.28, -1.89, 3.81], ["Rh", 15.19, -0.02, 3.77], ["Rh", 5.7, -11.35, 5.68], ["Rh", 7.59, -9.47, 5.69], ["Rh", 9.49, -7.58, 5.7], ["Rh", 11.4, -5.71, 5.7], ["Rh", 13.28, -3.79, 5.7], ["Rh", 15.18, -1.89, 5.69], ["Rh", 11.39, -7.58, 7.6], ["Rh", 13.3, -5.69, 7.61], ["Rh", 15.18, -3.78, 7.61], ["Rh", 1.89, -3.78, -1.9], ["Rh", 3.8, -1.89, -1.89], ["Rh", 5.69, 0.02, -1.9], ["Rh", 3.77, -3.79, -0.02], ["Rh", 5.71, -1.87, -0.01], ["Rh", 7.6, 0.03, -0.02], ["Rh", 9.49, 1.91, 0.0], ["Rh", 11.38, 3.81, 0.0], ["Rh", 3.79, -5.7, 1.89], ["Rh", 5.68, -3.81, 1.87], ["Rh", 7.6, -1.89, 1.89], ["Rh", 9.51, 0.01, 1.87], ["Rh", 11.39, 1.89, 1.89], ["Rh", 3.77, -7.61, 3.79], ["Rh", 5.7, -5.7, 3.83], ["Rh", 9.49, -1.93, 3.81], ["Rh", 11.39, 0.02, 3.83], ["Rh", 5.67, -7.61, 5.69], ["Rh", 7.6, -5.66, 5.69], ["Rh", 11.4, -1.89, 5.71], ["Rh", 5.68, -9.49, 7.59], ["Rh", 7.57, -7.6, 7.59], ["Rh", 9.49, -5.71, 7.61], ["Rh", 1.89, -1.88, 0.02], ["Rh", 3.79, -0.02, -0.02], ["Rh", 5.67, 1.86, 0.03], ["Rh", 1.91, -3.79, 1.9], ["Rh", 3.77, -1.88, 1.92], ["Rh", 5.69, 0.0, 1.9], ["Rh", 3.8, -3.8, 3.79], ["Rh", 3.79, -5.7, 5.69], ["Rh", 3.8, -7.58, 7.6], ["Rh", 17.08, -3.79, 9.5], ["Ta", 17.11, -11.38, -1.88], ["Ta", 9.48, -7.57, -5.69], ["Ta", 11.31, -11.31, -0.13], ["Ta", 15.2, -7.56, 0.0], ["Ta", 13.42, -11.31, 2.0], ["Ta", 7.51, -3.92, -7.51], ["Ta", 5.68, -9.49, -3.79], ["Ta", 15.17, 0.01, -3.77], ["Ta", 15.17, 0.0, 0.0], ["Ta", 7.6, -1.9, -1.89], ["Ta", 7.5, -3.79, 3.7], ["Ta", 9.56, -3.8, 5.78]]}, "run_times": ["relaxations with the learned potential PET-MAD, and not DFT, 4 runs (208 atoms): 39 to 48 s each on 4 vCPUs (AMD EPYC).", "PBEsol relaxation, in VASP, 4 runs (208 atoms): 1,520 to 3,283 s each on 32 vCPUs (AMD EPYC, Intel Xeon).", "r²SCAN single point with optical matrix elements, in VASP, 6 runs (208 atoms): 2,583 to 6,164 s each on 32 vCPUs (AMD EPYC, Intel Xeon).", "PBEsol single point with optical matrix elements, in VASP, 6 runs (208 atoms): 1,540 to 7,206 s each on 32 vCPUs (AMD EPYC, Intel Xeon).", "LDA single point with optical matrix elements, in VASP, 6 runs (208 atoms): 1,987 to 5,941 s each on 32 vCPUs (AMD EPYC, Intel Xeon)."]}